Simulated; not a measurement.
{"formula": "W10O29", "space_group": "P2/m", "property": "relaxed structure and ground state", "method": {"name": "r²SCAN", "program": "VASP 6.6.1", "in_general": "The crystal is relaxed with density functional theory in VASP, a plane-wave PAW code, using r²SCAN, a meta-GGA functional, with spin. DFT starts from a learned potential's guess (PET-MAD or PET-OMat) where that lies near the starting structure, and from the starting structure too where the guess goes far. A few collinear magnetic orders are tried wherever a moment survives, and the relaxation keeps the starting symmetry unless such an order lowers it. All this is at 0 K, for perfectly ordered crystals, without zero-point energy, spin–orbit coupling, a Hubbard U or long-range dispersion forces. VASP gives the energies, forces and stresses, and our own optimiser moves the atoms and the cell, with the stress corrected for the finite cutoff."}, "values": {"volume_Å3_per_atom": 13.85, "density_g_per_cm3": 7.08, "formation_energy_eV_per_atom": -2.314, "cohesive_energy_eV_per_atom": 6.45, "band_gap_eV": 0.0, "magnetic_order": "none"}, "structure": {"cell": {"a": 12.149, "b": 3.773, "c": 23.647, "beta": 94.91}, "sites": [["W", "2m", 0.0105, 0, 0.8233], ["W", "2m", 0.1168, 0, 0.3299], ["W", "2m", 0.1422, 0, 0.9732], ["W", "2m", 0.1751, 0, 0.6191], ["W", "2m", 0.2363, 0, 0.4861], ["W", "2m", 0.2769, 0, 0.1225], ["W", "2m", 0.3026, 0, 0.7732], ["W", "2m", 0.4038, 0, 0.2752], ["W", "2m", 0.4318, 0, 0.9255], ["W", "2m", 0.4748, 0, 0.5681], ["O", "1a", 0, 0, 0], ["O", "1d", 0.5, 0, 0], ["O", "2m", 0.0373, 0, 0.6382], ["O", "2m", 0.0517, 0, 0.2589], ["O", "2m", 0.0806, 0, 0.8954], ["O", "2m", 0.1262, 0, 0.5321], ["O", "2m", 0.1268, 0, 0.1537], ["O", "2m", 0.1622, 0, 0.7907], ["O", "2m", 0.1722, 0, 0.4157], ["O", "2m", 0.2099, 0, 0.0502], ["O", "2m", 0.2512, 0, 0.6871], ["O", "2m", 0.2569, 0, 0.3123], ["O", "2m", 0.2906, 0, 0.9484], ["O", "2m", 0.3216, 0, 0.5735], ["O", "2m", 0.3353, 0, 0.2056], ["O", "2m", 0.3683, 0, 0.8449], ["O", "2m", 0.4016, 0, 0.4791], ["O", "2m", 0.4182, 0, 0.1027], ["O", "2m", 0.457, 0, 0.743], ["O", "2m", 0.4665, 0, 0.3616], ["O", "2n", 0.0206, 0.5, 0.8172], ["O", "2n", 0.1072, 0.5, 0.3384], ["O", "2n", 0.1443, 0.5, 0.9728], ["O", "2n", 0.1837, 0.5, 0.6102], ["O", "2n", 0.2524, 0.5, 0.4878], ["O", "2n", 0.2695, 0.5, 0.1284], ["O", "2n", 0.3122, 0.5, 0.7654], ["O", "2n", 0.3962, 0.5, 0.2848], ["O", "2n", 0.4373, 0.5, 0.9222], ["O", "2n", 0.4738, 0.5, 0.5623]], "relaxed_in": "r²SCAN", "starting_structure": "a measured one from the Crystallography Open Database", "before_relaxation": {"space_group": "P2/m", "cell": {"a": 12.1, "b": 3.78, "c": 23.4, "beta": 95}, "sites": [["W", "2m", 0.019, 0, 0.822], ["W", "2m", 0.11, 0, 0.331], ["W", "2m", 0.147, 0, 0.974], ["W", "2m", 0.178, 0, 0.618], ["W", "2m", 0.24, 0, 0.483], ["W", "2m", 0.273, 0, 0.128], ["W", "2m", 0.308, 0, 0.771], ["W", "2m", 0.403, 0, 0.28], ["W", "2m", 0.437, 0, 0.923], ["W", "2m", 0.47, 0, 0.568], ["O", "1a", 0, 0, 0], ["O", "1d", 0.5, 0, 0], ["O", "2m", 0.034, 0, 0.643], ["O", "2m", 0.046, 0, 0.255], ["O", "2m", 0.083, 0, 0.898], ["O", "2m", 0.105, 0, 0.525], ["O", "2m", 0.127, 0, 0.153], ["O", "2m", 0.163, 0, 0.796], ["O", "2m", 0.175, 0, 0.407], ["O", "2m", 0.21, 0, 0.051], ["O", "2m", 0.243, 0, 0.694], ["O", "2m", 0.257, 0, 0.306], ["O", "2m", 0.292, 0, 0.948], ["O", "2m", 0.313, 0, 0.578], ["O", "2m", 0.338, 0, 0.204], ["O", "2m", 0.372, 0, 0.847], ["O", "2m", 0.4, 0, 0.474], ["O", "2m", 0.418, 0, 0.103], ["O", "2m", 0.452, 0, 0.745], ["O", "2m", 0.467, 0, 0.356], ["O", "2n", 0.019, 0.5, 0.822], ["O", "2n", 0.11, 0.5, 0.331], ["O", "2n", 0.147, 0.5, 0.974], ["O", "2n", 0.178, 0.5, 0.618], ["O", "2n", 0.24, 0.5, 0.483], ["O", "2n", 0.273, 0.5, 0.128], ["O", "2n", 0.308, 0.5, 0.771], ["O", "2n", 0.403, 0.5, 0.28], ["O", "2n", 0.437, 0.5, 0.923], ["O", "2n", 0.47, 0.5, 0.568]]}}, "measured": ["Measured at an unlisted temperature: a = 12.100 Å, b = 3.780 Å, c = 23.400 Å and β = 95.00° (Arkiv foer Kemi 1, 513, 1949; COD 1538317). The relaxed volume is 1.3% larger. In the measured cell, the relaxed fractional coordinates put every atom within 0.30 Å of its measured place. One W atom's nearest neighbours in the measured crystal include O at 1.88 Å, and in the relaxed one those two lie 2.12 Å apart, while another O has come from 1.90 to 1.78 Å."], "notes_on_the_results": {"notes": ["Relaxed W₁₀O₂₉: space group P2/m, 78 atoms in the primitive cell, 13.85 Å³ per atom, 7.08 g/cm³", "Neighbours: W1, W2, W3, W4, W6, W7, W8 and W9 have 6 O at 1.77 to 2.16 Å [WO₆ octahedron, uneven bonds, angles 72 to 101°]. W5 has 6 O at 1.78 to 2.23 Å [WO₆ octahedron, uneven bonds, angles 72 to 106°]. W10 has 6 O (5 at 1.75 to 1.95 and 1 at 2.21 Å) [WO₆ octahedron, uneven bonds, angles 74 to 106°]. O1, O2, O5, O10, O13, O16, O18, O21, O22, O23, O24, O25, O26, O27, O28, O29 and O30 have 2 W at 1.81 to 1.99 Å (165 to 180° apart). O3, O4, O7, O8, O9, O11, O12, O15, O19 and O20 have 2 W (1 at 1.75 to 1.80 and 1 at 2.02 to 2.12 Å) (166 to 177° apart). O6 has 2 W at 1.80 and 2.09 Å (116° apart). O14 has 3 W (1 at 1.88, 1 at 2.16 and 1 at 2.23 Å). O17 has 3 W (1 at 1.95, 1 at 2.03 and 1 at 2.21 Å). The shortest W–W distance is 3.29 Å.", "DFT ends in this structure both from the starting structure and from a learned potential's guess.", "Formation energy: −2.314 eV per atom, from bcc W (space group Im-3m) and O₂ molecules.", "Cohesive energy: 6.45 eV per atom, from free atoms. The elements' own are W 7.98, O 2.81. These all leave out spin–orbit coupling, which usually lowers a free atom's energy more than a bound one's, and so would probably lower the crystal's cohesive energy by up to about 0.09 eV per atom.", "Magnetism: no moments. No lower state came from starting with parallel or opposed spins. A doubled cell would be over our limit of 80 atoms, and so spins that are one cell apart couldn't be opposed, as in W–W pairs at 3.77 Å. Moments that survive only when those are opposed would have been missed.", "Band gap (r²SCAN): none, so it is a metal. Its Fermi level lies about 0.7 eV above a gap of about 1.3 eV, with 4 electrons between them for every 78 atoms. The density of states at the Fermi level, averaged over about 0.1 eV, is 0.12 per eV per atom."]}, "run_times": {"this_calculation": ["The learned potential PET-MAD, first guess at the structure, which DFT may not use (78 atoms): 38 s on 4 vCPUs (AMD EPYC).", "VASP, r²SCAN single point, 10 runs (78 atoms, light settings): from 31 min (8 k-points, spin-polarised) to 5.2 h (21 k-points) on 16 vCPUs, summing to 12 h.", "VASP, r²SCAN single point (78 atoms, 54 k-points): 2.0 h on 32 vCPUs (AMD EPYC).", "The learned potential PET-OMat, finite-difference Hessian to precondition DFT's relaxation, 4 runs (78 atoms): 35 to 49 s each on 4 vCPUs, summing to 2.8 min.", "VASP, r²SCAN relaxation, 4 runs (78 atoms): from 5.3 h (20 k-points, 6 steps) to 8.0 h (20 k-points, 22 steps) on 32 vCPUs, summing to 25 h.", "VASP, r²SCAN single point with band energies (78 atoms, 48 k-points, bands at 55 k-points): 2.3 h on 32 vCPUs (AMD EPYC).", "Together these used 1142 vCPU-hours."]}}